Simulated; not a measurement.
{"formula": "Tl2FeCl2F2", "space_group": "C2/m", "property": "one free layer's structure and bands, and the energy to peel it off the crystal", "method": {"name": "r²SCAN+U+rVV10 (U = 2.5 eV on Fe), with HSE06 for the gap that is marked so", "program": "dft", "known_error": "Layers with moments or a Hubbard U are all but untested against measurement, and in our tests of r²SCAN+rVV10 on others its exfoliation energies lay within the wide scatter of measurements for three crystals and 35% under the one measurement for a fourth, the gaps of 11 monolayers were on average a fifth narrower than tunnelling spectra give on a substrate (which itself narrows them), and the ionisation energies of three dichalcogenides were within 0.15 eV of the usual values on a substrate, so that with the narrow gaps their affinities came out 0.4 to 0.6 eV too large, while wide-gap BN's ionisation energy was 1.5 eV too small. Those tests were all without HSE06."}, "notes": ["Energies are for each Å² that the layer has in the crystal.", "The gap is called direct or indirect in the zone of the layer's magnetic cell.", "X lies along the layer's a, and Y along its b.", "Here k is in the reciprocal vectors of the layer's cell.", "The layer's gap and levels depend on the Hubbard U, and on the program: in our tests on three such layers, two programs' gaps differed by 0.03 to 0.5 eV.", "The layer's other figures leave out spin–orbit coupling.", "The free layer keeps the order of spins that it has within the crystal, and no other was tried.", "The layer was relaxed with about 14 Å of vacuum between its images, keeping its symmetry, and wasn't tested for distortions or unstable vibrations. Its cell is converged to about 0.3% by its stress, with any steps made between relaxations in fixed cells.", "The space group and the ground state are the bulk crystal's, as are the sizes of the errors in the later notes, though their warnings about the method hold for the layer too.", "The remaining notes are on the crystal's structure and ground state.", "In our tests on five chlorides and bromides, the gap in r²SCAN with a U was up to 1.5 eV too narrow. We have tested no fluoride, whose gap may be several eV too narrow.", "With spin–orbit coupling a gap in r²SCAN+U+rVV10 is usually too narrow, so it needn't be nearer the real one than the gap without.", "r²SCAN+U+rVV10 can choose the wrong magnetic order, or give one to a crystal that really has none."], "caution": "Some of these results are doubtful; see the notes after them.", "values": {"exfoliation_energy_meV_per_Å2": 22.1, "exfoliation_energy_meV_per_atom": 73, "layer_band_gap_eV": 3.01, "layer_gap_is_direct": null, "layer_least_direct_gap_eV": 3.02, "layer_least_direct_gap_at": "X", "layer_band_gap_hse06_eV": 3.32, "layer_band_gap_with_spin_orbit_eV": 2.75, "layer_ionisation_energy_eV": 5.3, "layer_electron_affinity_eV": 2.28, "layer_magnetic_order": "antiferromagnetic", "layer_thickness_between_outermost_nuclei_Å": 3.87, "layer_strain_when_freed_percent": {"least": -2.4, "greatest": -1.0}, "layer_spacing_in_the_crystal_Å": 6.54, "shortest_contact_between_layers_Å": 3.48}, "structure": {"free_layer": {"layer_group_in_its_standard_setting": "c2/m11", "cell": {"a": 3.751, "b": 11.876, "gamma": 90.0}, "columns": ["element", "x", "y", "height_Å", "moment_within_its_sphere_μB"], "atoms": [["Tl", 0.0, 0.7406, -1.936, 0.0], ["Tl", 0.5, 0.2406, -1.936, 0.0], ["Tl", 0.0, 0.2594, 1.936, 0.0], ["Tl", 0.5, 0.7594, 1.936, 0.0], ["Fe", 0.0, 0.0, 0.0, -3.38], ["Fe", 0.5, 0.5, 0.0, 3.38], ["Cl", 0.0, 0.4681, -1.689, 0.05], ["Cl", 0.5, 0.968, -1.689, -0.05], ["Cl", 0.0, 0.5319, 1.689, 0.05], ["Cl", 0.5, 0.0319, 1.689, -0.05], ["F", 0.0, 0.1628, -0.399, -0.04], ["F", 0.5, 0.6628, -0.399, 0.04], ["F", 0.0, 0.8372, 0.399, -0.04], ["F", 0.5, 0.3372, 0.399, 0.04]], "relaxed_in": "r²SCAN+U+rVV10 (U = 2.5 eV on Fe)"}, "bulk_crystal": {"cell": {"a": 12.171, "b": 3.789, "c": 7.513, "beta": 119.52}, "sites": [["Tl", "4i", 0.1736, 0, 0.7054], ["Fe", "2a", 0, 0, 0], ["Cl", "4i", 0.4506, 0, 0.7403], ["F", "4i", 0.1757, 0, 0.061]], "relaxed_in": "r²SCAN+U+rVV10 (U = 2.5 eV on Fe)", "starting_structure": "a calculated one from the Alexandria database"}}, "ground_state": {"method": "r²SCAN+U+rVV10", "program": "dft", "energy_above_hull_meV_per_atom": 23, "magnetic_order": "antiferromagnetic"}, "notes_on_the_results": {"notes": ["The layer's gap comes out indirect, with its valence top at a point near k = (0.39, 0.48) and its conduction bottom at X, but by under 0.1 eV, too little for the method to settle.", "In HSE06, by the DFT code, at the same positions and without spin–orbit coupling, the layer's gap is 3.32 eV. The crystal's gap in HSE06 is 3.38 eV.", "In the DFT code's r²SCAN+U+rVV10, the layer's gap is 2.75 eV with spin–orbit coupling and 3.01 eV without. The run with the coupling was started with the spins along the layer's normal.", "The cell given is the layer's magnetic one, with 2 times the area of its chemical cell.", "Its electrons with a Hubbard U keep the orbitals that they fill in the crystal.", "The shortest contact between the crystal's layers is Tl–Cl, which may be partly a chemical bond, unlike those in the van der Waals crystals of our tests."]}, "run_times": {"this_property": ["r²SCAN+U+rVV10 single point, 7 runs (14 atoms, 60 k-points, spin-polarised): 7 to 19 s each on 16 vCPUs, summing to 93 s.", "r²SCAN+U+rVV10 single point, 2 runs (14 atoms, 12 k-points, spin-polarised, cell with vacuum): 60 to 69 s each on 4 vCPUs (Intel Xeon).", "r²SCAN+U+rVV10 relaxation in a fixed cell, 5 runs (14 atoms, 12 k-points, spin-polarised, cell with vacuum): from 20 s (3 steps) to 51 s (5 steps) on 16 vCPUs (Intel Xeon), summing to 3.0 min.", "r²SCAN+U+rVV10 single point with band energies, 5 runs (14 atoms, spin-polarised, cell with vacuum): from 24 s (8 k-points, bands at 13 k-points) to 61 s (12 k-points, bands at 40 k-points) on 16 vCPUs (Intel Xeon), summing to 3.4 min.", "HSE06 single point with band energies, 2 runs (14 atoms, 10 k-points, bands at 3 k-points, spin-polarised, cell with vacuum): 54 to 61 s each on 32 vCPUs (Intel Xeon).", "HSE06 single point with band energies, 2 runs (14 atoms, 30 k-points, bands at 4 k-points, spin-polarised): 34 to 43 s each on 16 vCPUs (Intel Xeon).", "PBEsol+U single point, 4 runs (14 atoms, spin-polarised): from 10 s (8 k-points) to 15 s (4 k-points, cell with vacuum) on 4 vCPUs (Intel Xeon), summing to 47 s.", "PBEsol+U search for the lowest filling of the orbitals, 2 runs (14 atoms, spin-polarised, light settings): 37 s (8 k-points) and 48 s (4 k-points, cell with vacuum) on 4 vCPUs (Intel Xeon).", "r²SCAN+U+rVV10+SOC single point with band energies, 2 runs (14 atoms, 8 k-points, cell with vacuum): 43 s (with a search for the band edges over many further k-points) and 46 s (bands at 13 k-points) on 16 vCPUs (Intel Xeon).", "Together these used 4.2 vCPU-hours."]}}